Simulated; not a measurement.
{"material": "amorphous Zn₅₇Al₁₈Si₁₈Sn₇ oxide", "nominal_atomic_percent": {"Al": 7.69, "O": 57.26, "Si": 7.69, "Sn": 2.99, "Zn": 24.36}, "how_its_cells_were_made": "The learned potential PET-MAD-S 1.6 cooled 6 melts of about 102 atoms (starting temperature 2700 to 3000 K) at 58 to 66 K/ps, with its pressure corrected to DFT's, to 45% of their starting temperature, and then to 300 K in a few ps. VASP, in r²SCAN+rVV10 without spin, then relaxed each glass's atoms and volume at 0 K. Springs kept the hot anions from pairing. So fast a quench leaves more disorder than a real glass has, and the composition may really crystallise or unmix.", "cell": "Number 3 of 6. One cell's values scatter about the glass's.", "atoms_in_the_cell": {"Al": 8, "O": 59, "Si": 8, "Sn": 3, "Zn": 25}, "structure": {"method": "A learned potential's quench, last relaxed in r²SCAN+rVV10 by our DFT code.", "cubic_cell_side_angstrom": 10.639, "positions_angstrom": {"Al": [[6.31, 8.58, 1.72], [2.82, 6.77, 7.72], [6.57, 5.15, 5.56], [1.19, 9.53, 0.47], [8.28, 5.34, 2.91], [4.42, 3.23, 1.68], [2.53, 9.0, 5.7], [1.42, 2.62, 5.33]], "O": [[10.44, 2.75, 6.1], [6.1, 6.36, 6.71], [4.24, 5.6, 4.3], [5.73, 3.61, 5.33], [9.94, 9.2, 2.88], [5.44, 10.12, 2.27], [7.58, 7.49, 1.01], [0.33, 6.16, 5.59], [2.1, 2.38, 8.63], [1.52, 4.0, 4.22], [6.16, 0.08, 8.77], [3.2, 7.41, 5.96], [0.03, 5.02, 1.17], [0.03, 2.0, 2.48], [2.78, 2.94, 1.15], [2.83, 5.11, 6.79], [2.93, 2.49, 6.12], [3.91, 0.57, 10.05], [4.27, 2.45, 3.29], [7.35, 8.74, 3.27], [2.62, 8.56, 1.0], [5.0, 4.85, 1.86], [5.39, 8.66, 10.61], [8.84, 6.07, 9.78], [9.24, 0.79, 4.75], [9.44, 7.52, 7.49], [0.39, 5.07, 8.67], [9.1, 8.14, 5.24], [6.33, 9.35, 6.05], [8.04, 4.77, 6.53], [0.12, 2.37, 10.56], [2.83, 10.26, 6.91], [7.3, 8.39, 8.69], [1.86, 6.78, 3.19], [4.04, 8.04, 8.3], [3.07, 5.87, 9.26], [10.28, 10.58, 0.68], [1.57, 10.31, 9.51], [5.1, 7.41, 2.5], [7.97, 1.73, 6.81], [1.21, 7.57, 7.6], [1.56, 1.05, 4.47], [7.78, 4.93, 1.27], [0.09, 8.04, 0.26], [8.44, 1.83, 1.32], [6.83, 2.15, 3.33], [8.34, 3.36, 9.48], [7.42, 9.97, 0.4], [6.73, 5.65, 3.79], [0.81, 8.83, 5.45], [6.29, 5.88, 9.83], [5.62, 2.35, 0.69], [5.36, 1.01, 5.21], [9.17, 4.11, 3.76], [3.53, 9.49, 4.3], [10.23, 0.32, 7.16], [5.56, 2.97, 8.05], [2.08, 0.34, 1.39], [9.25, 6.77, 3.0]], "Si": [[10.63, 7.63, 6.32], [8.86, 8.24, 3.63], [5.56, 2.36, 4.3], [7.55, 6.14, 0.14], [5.19, 5.89, 3.06], [9.45, 1.38, 6.26], [6.58, 9.43, 9.69], [10.0, 1.47, 1.08]], "Sn": [[9.99, 4.28, 10.08], [2.31, 5.78, 4.88], [2.16, 1.58, 10.41]], "Zn": [[9.09, 9.01, 0.86], [9.76, 4.63, 5.69], [0.14, 10.33, 4.23], [6.68, 0.88, 1.69], [7.43, 3.34, 7.78], [0.34, 3.97, 2.7], [5.14, 7.97, 6.69], [1.31, 0.65, 7.77], [2.19, 1.69, 2.75], [10.63, 7.11, 9.12], [6.43, 0.54, 6.87], [3.38, 9.75, 8.78], [5.26, 1.75, 9.42], [7.27, 3.23, 0.39], [7.57, 6.37, 8.07], [4.6, 6.87, 9.89], [8.75, 2.2, 3.52], [0.48, 6.85, 1.83], [3.95, 10.02, 1.0], [3.14, 8.18, 2.82], [4.22, 3.64, 6.88], [3.42, 0.77, 5.4], [7.99, 8.69, 6.8], [5.62, 9.74, 4.24], [2.17, 4.3, 8.61]]}}, "density": {"method": "The volume that VASP's r²SCAN+rVV10 gave after the learned potential's quench.", "known_error": "It was 4% from the measured density (root mean square) in 45 oxide glasses and dense films.", "g_per_cm3": 4.65}, "thermal_conductivity": {"method": "Calculated by the harmonic theory of Allen and Feldman, in r²SCAN+rVV10 without spin, by our plane-wave PAW DFT code. That relaxed the cell's atoms again at its volume, to 0.003 eV/Å, and found its force constants by perturbation theory, at 500 eV and Γ. They were interpolated to 4×4×4 wavevectors, with the long-ranged forces of the Born charges. A mode's diffusivity sums its couplings to the others by the heat flux, and we gave that sum's delta function a Gaussian's standard deviation of 1.2 meV, which is four spacings of the lower half of the modes. The modes have Bose–Einstein statistics, and the structure is frozen at every temperature. Anharmonicity, the long free paths of sound waves, any electrons' heat and a film's interfaces are left out.", "known_error": "It usually reads low, and it failed its check on films. For about 55 bulk oxide glasses at room temperature, it gave a median 0.8 of the measured value, and 0.65 to 1.1 for eight in ten. About a quarter of those were measured as diffusivities, which we multiplied by our own heat capacities. For 19 oxide and nitride films the median was 0.8 too, but that range was 0.5 to 1.6, and it predicted the changes between one laboratory's films no better than assuming none. In–Zn and In–Ga–Zn oxides read 0.45 to 0.75, and no oxide of Hf or Zr could be checked. Other temperatures are nearly unchecked, and the cold values can be much lower still, as Si₃N₄'s was at 100 K.", "at_300_k_w_per_m_k": 0.748, "along_x_y_and_z_at_300_k_w_per_m_k": [0.741, 0.748, 0.754], "by_temperature_w_per_m_k": {"100 K": 0.416, "150 K": 0.549, "200 K": 0.64, "250 K": 0.703, "300 K": 0.748, "400 K": 0.804, "500 K": 0.835, "600 K": 0.855}}, "dielectric_response": {"method": "Perturbation theory in r²SCAN+rVV10 by our DFT code, on a shifted 2×2×2 mesh, with the ions' part from the harmonic modes at Γ. One soft mode can dominate that part in a cell.", "known_error": "These weren't themselves checked against measurements. In 356 oxide cells both constants were a median 2% above those of a method in VASP, whose static constant erred by about 25% against measured oxides. That one was 1.6 to 1.8 times too high for five of nine films with much La or Zr, and only 0.4 to 0.6 of the four highest measured constants, those of Nb₂O₅, SrTa₂O₆, LaLuO₃ and a bismuth borate.", "electronic_dielectric_constant": 3.39, "static_dielectric_constant": 10.4, "mean_born_charges_e": {"Al": 2.76, "O": -1.91, "Si": 3.22, "Sn": 3.83, "Zn": 2.14}}, "run_times": ["r²SCAN+rVV10 relaxation, perturbation theory with a field and Allen–Feldman sums in our DFT code (103 atoms): 585 s on 16 vCPUs (AMD EPYC)."]}